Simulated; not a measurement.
{"reaction": "[Cu(CN)(H₂O)₃] + CN⁻ ⇌ [Cu(CN)₂(H₂O)₂]⁻ + H₂O", "what": "Binding of CN⁻, to give Cu(I) with 2 × cyanide, at a net charge of −1", "ligand": {"name": "cyanide", "as_a_neutral_molecule": "HCN", "SMILES_without_its_movable_protons,_and_with_its_donors_numbered": "[C-:1]#[N:2]"}, "about": "An equilibrium in water at 25 °C and infinite dilution, of the sort that decides what wet etches, cleans and polishes dissolve and keep in solution. A complex here has one central atom, and is given in its lowest form found, with whatever number of bound waters that has. Ions and ligands are crossed to fill series, so many of these species would really precipitate, polymerise or react further, or form too slowly to be seen, and none of that is considered.", "series": ["Binding of CN⁻, to give M(I) with 2 × cyanide, at a net charge of −1", "Binding of L, with a charge of −1, to give Cu(I) with 2 × L, at a net charge of −1", "Binding of CN⁻, to give Cu(I) with n × cyanide, at a net charge of +1 − n"], "method": {"solvent": "There are two models of the water, both inside a continuum. The fuller one gives each solute 12 explicit outer waters, beyond any that are bound to its centre. The other has no outer waters. The continuum has no hydrogen bonds, and hydrates small or highly charged ions too weakly, so without outer waters a reaction that neutralises charge is often too favourable by many powers of ten.", "structures": "The learned potential OrbMol-v2, with a cheap continuum and corrections from DFT, searched the number of bound waters, the donors, the protons' places, the shape and the conformation. The lowest forms were then relaxed in B3LYP-D4 by PySCF, in C-PCM water with SMD's radii, with def2-SVP on H to F, def2-TZVP on heavier atoms (less the main groups' f functions), and diffuse functions on N, chalcogens and halogens. They were ranked by their free energy in ωB97M-V, the main method, less 8 kJ/mol for each bound water, which is our estimate of its gain from outer waters. The lowest was given outer waters, as were any close second and any likely form with one or two more bound waters, which may last only among outer ones. The lowest of those was then taken, by that method and the potential's vibrations, or by DFT's own where those were in doubt. It's used in every method. The model with no outer waters uses the form from which that cluster was begun, which needn't be its own lowest. Except under its clusters, a species is described below as it is with no outer waters.", "outer_waters": "The learned potential searched about 250 arrangements of the outer waters on that form, and B3LYP-D4 relaxed the whole of the likeliest cluster in which the solute keeps its protons and ligands. Its vibrations are from one-sided differences of DFT's forces, less the potential's estimate of their anharmonic error. A solute X has the chemical potential of X(H₂O)₁₂, less that of (H₂O)₁₂ at a twelfth of the liquid's concentration. One minimum so stands for the liquid's many arrangements. Bound waters may come off as it relaxes, which leaves more than 12 outer ones, and those further ones are subtracted at water's own chemical potential. The solute's conformation isn't searched again among the waters, so it may keep an inner hydrogen bond that they would really open. A free ligand, or an ion with only water's ligands, usually has the mean of two or three independent searches. Any CCSD(T) value with outer waters is ωB97M-V's, plus what CCSD(T) changes in the reaction without them, in which each proton is for this counted as H₃O⁺ less H₂O. There is none if a species has another form among the waters.", "free_energies": "All methods share the terms for nuclear motion: a rigid rotor with B3LYP-D4's unscaled harmonic vibrations, from differences of its forces, with Grimme's free-rotor entropy for modes under about 100 cm⁻¹. Small imaginary wavenumbers, which waters' nearly free turns often give, count as real. The terms include the spin's multiplicity and the symmetry number, which for a complex and its clusters is that of its donors on the nearest ideal polyhedron, halved if it's chiral and its ligand isn't. A linear complex has the whole molecule's, if that is larger. Other forms, conformers and orbital degeneracy aren't counted. Solutes are at 1 mol/L, and water is the pure liquid.", "energies": "Final energies are single points by PySCF, in the def2-TZVPD basis with density fitting, in SMD's continuum of water at 25 °C, with SMD18's radii for Br and I and at least 2 Å for each metal. Elements past Kr have def2's scalar-relativistic core potentials, and there is no other relativity, no spin–orbit coupling and no counterpoise correction. The second continuum is C-PCM, with 1.2 times the van der Waals radii (1.32 Å for H, and at least 2.4 Å for metals) and no surface tensions. The values in a vacuum are on the same structures. There most ions with two or more negative charges don't bind their last electrons, which only the basis holds in. CCSD(T) is a composite estimate of its basis limit in a vacuum, with ωB97M-V's solvation energy added: Hartree–Fock in quadruple zeta, MP2's correlation extrapolated from triple and quadruple zeta (both by PySCF), and Psi4's DLPNO-CCSD(T) less its local MP2 in triple zeta, with its normal cut-offs, but for a tight one on pairs and looser ones on triples. The bases are jun-cc-pV(n+d)Z for H, B to F and Al to Cl, cc-pwCVnZ for the d block, and aug-cc-pwCVnZ less its highest diffuse shell for the heavier p block, with core potentials from Cu on. The d block's outer cores and the heavier p block's d shells are correlated, and other cores are frozen. On 14 small reactions of ours, the local approximation was 0.014 eV (0.6% of their mean size) from canonical CCSD(T) on average, and at most 0.04 eV (3%), and bound every complex a little too weakly.", "water": "With outer waters, a water molecule's chemical potential is the step from (H₂O)₁₂ to (H₂O)₁₃, by the means of about 16 searches of each. Without them, it's that of one molecule in the continuum, at 55.34 mol/L.", "properties": "Charges, spins and Wiberg's bond orders are of ωB97M-V's orbitals in SMD, in intrinsic atomic orbitals that are built on the free atoms' Hartree–Fock orbitals. The frontier levels are that calculation's too, where the lowest empty one is often a diffuse state, and the dipole is about the centre of mass.", "tests": "Of 464 species that were searched again with twice the starts, 13 came out over 14 kJ/mol lower with outer waters, which is 2.5 powers of ten in a constant, and 13 as much higher. The largest fall was 25 kJ/mol. Of 925 searches of outer waters on ions that had several, 1 ended over 25 kJ/mol above their middle one, or the lower of two. Such a stray is left out, but wouldn't be noticed in a complex with a ligand, which nearly always has only one. In 189 reactions with no outer waters, ωB97M-V/def2-QZVPPD was 2.9 kJ/mol from the main method on average (4.2% of their free energies' mean size). In 189 reactions with no outer waters, ωB97M-V by Psi4 was 0.9 kJ/mol from the main method on average (1.3% of their free energies' mean size).", "runs": "The runs below include those on rival forms, whose warnings needn't apply to the forms that are used."}, "results": [{"model": "with 12 outer waters", "equation": "[Cu(CN)(H₂O)₃] + CN⁻ ⇌ [Cu(CN)₂(H₂O)₂]⁻ + H₂O", "known_error": "Against 553 binding constants that were measured, or follow from measured constants, ωB97M-V's values with 12 outer waters were 2.5 powers of ten off on average (50% of their mean size), with a mean error of +1.8. The other methods' average misses were: PBE0-D3(BJ) 3.3, r²SCAN-D4 2.9, CCSD(T) 2.5 (on 131). Between like-charged cases that differ only in the ion or the ligand, the 2741 changes were off by 67% of their measured mean size, and 92% of the 1754 of a power of ten or more had the right sign. Within one oxidation state, the 2708 changes were off by 67% of their measured mean size, and 92% of the 1736 of a power of ten or more had the right sign. The check of ωB97M-V, whose marks were 2 powers of ten, 50% and 85%, was missed. For the 270 with a ligand that we class, like this one, as binding by one donor, the mean error was +0.3, with a standard deviation of 1.9. For the 16 with this case's charges, the mean error was −0.1, with a standard deviation of 2.0. For the 5 with this ion, the mean error was −1.1, with a standard deviation of 1.3. For the 3 with this ligand, the mean error was +0.3.", "scatter": "Independent searches of one solute's outer waters scatter by about 6 kJ/mol, which here is a standard deviation of about 1.5 in the value.", "log₁₀ K of binding": {"ωB97M-V": 12.0, "PBE0-D3(BJ)": 13.2, "r²SCAN-D4": 13.4}, "agreement": "The 3 methods agree in sign, and span 1.4, or 12% of ωB97M-V's value. They share the structures and the model of the water, whose errors aren't in that spread."}, {"model": "with no outer waters", "equation": "[Cu(CN)(H₂O)₃] + CN⁻ ⇌ [Cu(CN)₂(H₂O)]⁻ + 2 H₂O", "known_error": "Against 553 binding constants that were measured, or follow from measured constants, ωB97M-V's values with no outer waters were 9.3 powers of ten off on average (185% of their mean size), with a mean error of +9.3. The other methods' average misses were: PBE0-D3(BJ) 10.0, r²SCAN-D4 10.1, LC-ωPBE-D3(BJ) 10.4, CCSD(T) 9.1 (on 188). Between like-charged cases that differ only in the ion or the ligand, the 2741 changes were off by 121% of their measured mean size, and 93% of the 1754 of a power of ten or more had the right sign. Within one oxidation state, the 2708 changes were off by 120% of their measured mean size, and 93% of the 1736 of a power of ten or more had the right sign. The check of ωB97M-V, whose marks were 2 powers of ten, 50% and 85%, was missed. For the 270 with a ligand that we class, like this one, as binding by one donor, the mean error was +6.9, with a standard deviation of 5.1. For the 16 with this case's charges, the mean error was +8.7, with a standard deviation of 4.2. For the 5 with this ion, the mean error was +1.9, with a standard deviation of 2.8. For the 3 with this ligand, the mean error was +0.2.", "log₁₀ K of binding": {"ωB97M-V": 15.3, "PBE0-D3(BJ)": 17.5, "r²SCAN-D4": 16.7, "LC-ωPBE-D3(BJ)": 17.6, "CCSD(T)": 18.1}, "agreement": "The 5 methods agree in sign, and span 2.8, or 18% of ωB97M-V's value. They share the structures and the model of the water, whose errors aren't in that spread.", "in_another_continuum": {"ωB97M-V in C-PCM": 14.1}}], "free_energy's_parts_kJ_per_mol": {"ωB97M-V energy in a vacuum": -184.1, "ωB97M-V SMD solvation": 110.7, "B3LYP-D4 nuclear motion, with spin and symmetry": -13.9, "total with no outer waters": -87.3, "ωB97M-V change to the model with outer waters": 18.5, "total with 12 outer waters": -68.7}, "species": [{"species": "[Cu(CN)(H₂O)₃]", "spin": "singlet", "coordination_number": 4, "shape": "irregular, and nearest to tetrahedral", "bonds_to_the_centre": [{"donor": "C of CN", "B3LYP-D4_lengths_Å": [1.882], "ωB97M-V_bond_orders": [0.52]}, {"donor": "H₂O", "B3LYP-D4_lengths_Å": [2.212, 2.215, 2.22], "ωB97M-V_bond_orders": [0.07, 0.07, 0.07]}], "ωB97M-V_charges_e": {"Cu": 0.68, "CN": -0.82, "H₂O, on average": 0.05}, "most_positive_proton": {"on": "O", "ωB97M-V_charge_e": 0.426, "B3LYP-D4_bond_length_Å": 0.97}, "ωB97M-V_levels_eV": {"highest filled": -8.809, "lowest empty": 0.707}, "ωB97M-V_dipole_D": 12.92, "ωB97M-V_SMD_solvation_energy_kJ_per_mol": -129.2, "CCSD_T1_diagnostic": 0.0162, "B3LYP-D4_zero_point_energy_kJ_per_mol": 205.2, "symmetry_number": 3, "searched": {"relaxations by the learned potential": 396, "constitutions ranked by DFT": 34, "forms that DFT began to relax": 7}, "other_forms": [{"form": "[Cu(CN)(H₂O)₂]", "spin": "singlet", "shape": "trigonal planar", "donors": {"C of CN": 1, "H₂O": 2}, "free_energy_above_it_with_no_outer_waters_kJ_per_mol": {"ωB97M-V": -6.4, "PBE0-D3(BJ)": -7.7, "r²SCAN-D4": -1.2, "LC-ωPBE-D3(BJ)": -8.8}}, {"form": "[Cu(CN)(H₂O)]", "spin": "singlet", "shape": "linear", "donors": {"C of CN": 1, "H₂O": 1}, "free_energy_above_it_with_no_outer_waters_kJ_per_mol": {"ωB97M-V": -9.5, "PBE0-D3(BJ)": -11.8, "r²SCAN-D4": 3.0, "LC-ωPBE-D3(BJ)": -12.9}}], "forms_compared_with_outer_waters": {"about": "Each is from its own search, and as DFT left it. Their free energies are by ωB97M-V and the learned potential's vibrations, and are unsure by about 10 kJ/mol. ", "forms": [{"form": "[Cu(CN)(H₂O)₃]", "spin": "singlet", "shape": "tetrahedral", "donors": {"C of CN": 1, "H₂O": 3}, "free_energy_kJ_per_mol": 0}, {"form": "[Cu(CN)(H₂O)₂]", "spin": "singlet", "shape": "trigonal planar", "donors": {"C of CN": 1, "H₂O": 2}, "free_energy_kJ_per_mol": 9}]}, "its_clusters_with_outer_waters": [{"hydrogen_bonds_given_to_the_outer_waters": 6, "hydrogen_bonds_taken_from_them": 5, "ωB97M-V_charge_on_them_e": 0.09, "B3LYP-D4_bonds_to_the_centre_Å": {"C of CN": [1.881], "H₂O": [2.135, 2.217, 2.243]}, "ωB97M-V_chemical_potential_less_that_with_no_outer_waters_kJ_per_mol": 3.8}]}, {"species": "CN⁻", "spin": "singlet", "ωB97M-V_most_negative_donor's_charge_e": -0.61, "ωB97M-V_levels_eV": {"highest filled": -9.935, "lowest empty": 2.224}, "ωB97M-V_dipole_D": 0.54, "ωB97M-V_SMD_solvation_energy_kJ_per_mol": -266.2, "CCSD_T1_diagnostic": 0.0174, "B3LYP-D4_zero_point_energy_kJ_per_mol": 12.9, "symmetry_number": 1, "searched": {"relaxations by the learned potential": 88, "constitutions ranked by DFT": 1, "forms that DFT began to relax": 4}, "its_clusters_with_outer_waters": [{"hydrogen_bonds_given_to_the_outer_waters": 0, "hydrogen_bonds_taken_from_them": 3, "ωB97M-V_charge_on_them_e": -0.23, "ωB97M-V_chemical_potential_less_that_with_no_outer_waters_kJ_per_mol": -8.0}, {"hydrogen_bonds_given_to_the_outer_waters": 0, "hydrogen_bonds_taken_from_them": 3, "ωB97M-V_charge_on_them_e": -0.22, "ωB97M-V_chemical_potential_less_that_with_no_outer_waters_kJ_per_mol": -2.8}, {"hydrogen_bonds_given_to_the_outer_waters": 0, "hydrogen_bonds_taken_from_them": 5, "ωB97M-V_charge_on_them_e": -0.25, "ωB97M-V_chemical_potential_less_that_with_no_outer_waters_kJ_per_mol": -12.7}]}, {"species": "[Cu(CN)₂(H₂O)]⁻", "spin": "singlet", "coordination_number": 3, "shape": "T-shaped", "opposite_each_other": ["C of CN and C of CN"], "bonds_to_the_centre": [{"donor": "C of CN", "B3LYP-D4_lengths_Å": [1.908, 1.909], "ωB97M-V_bond_orders": [0.41, 0.41]}, {"donor": "H₂O", "B3LYP-D4_lengths_Å": [2.441], "ωB97M-V_bond_orders": ["under 0.03"]}], "ωB97M-V_charges_e": {"Cu": 0.6, "CN, on average": -0.81, "H₂O": 0.03}, "most_positive_proton": {"on": "O", "ωB97M-V_charge_e": 0.419, "B3LYP-D4_bond_length_Å": 0.97}, "ωB97M-V_levels_eV": {"highest filled": -8.971, "lowest empty": 1.038}, "ωB97M-V_dipole_D": 6.51, "ωB97M-V_SMD_solvation_energy_kJ_per_mol": -223.1, "CCSD_T1_diagnostic": 0.0185, "B3LYP-D4_zero_point_energy_kJ_per_mol": 99.2, "symmetry_number": 2, "searched": {"relaxations by the learned potential": 528, "constitutions ranked by DFT": 27, "forms that DFT began to relax": 7}, "other_forms": [{"form": "[Cu(CN)₂]⁻", "spin": "singlet", "shape": "linear", "donors": {"C of CN": 2}, "free_energy_above_it_with_no_outer_waters_kJ_per_mol": {"ωB97M-V": -5.9, "PBE0-D3(BJ)": -7.0, "r²SCAN-D4": 0.1, "LC-ωPBE-D3(BJ)": -7.1}}, {"form": "[Cu(CN)₂(H₂O)₂]⁻", "spin": "singlet", "shape": "seesaw", "donors": {"C of CN": 2, "H₂O": 2}, "free_energy_above_it_with_no_outer_waters_kJ_per_mol": {"ωB97M-V": 12.3, "PBE0-D3(BJ)": 13.6, "r²SCAN-D4": 7.2, "LC-ωPBE-D3(BJ)": 13.9}}], "B3LYP-D4_harmonic_wavenumbers_cm⁻¹": "56 64 74 100 114 228 263 270 318 339 347 356 436 1570 2215 2228 3764 3844", "B3LYP-D4_atoms_Å": "Cu 0.000 0.000 0.000; C 1.113 1.319 0.815; N 1.790 2.139 1.307; C -0.828 -1.644 -0.505; N -1.337 -2.652 -0.817; O -1.312 1.497 -1.413; H -0.766 2.259 -1.664; H -1.522 1.061 -2.254", "forms_compared_with_outer_waters": {"about": "Each is from its own search, and as DFT left it. Their free energies are by ωB97M-V and B3LYP-D4's vibrations, since the learned potential's were in doubt here.", "forms": [{"form": "[Cu(CN)₂(H₂O)₂]⁻", "spin": "singlet", "shape": "seesaw", "donors": {"C of CN": 2, "H₂O": 2}, "free_energy_kJ_per_mol": 0}, {"form": "[Cu(CN)₂(H₂O)]⁻", "spin": "singlet", "shape": "T-shaped", "donors": {"C of CN": 2, "H₂O": 1}, "free_energy_kJ_per_mol": 5}, {"form": "[Cu(CN)₂]⁻", "spin": "singlet", "shape": "linear", "donors": {"C of CN": 2}, "free_energy_kJ_per_mol": 18}]}, "its_clusters_with_outer_waters": [{"its_form_in_this_cluster": {"form": "[Cu(CN)₂(H₂O)₂]⁻", "spin": "singlet", "shape": "seesaw", "donors": {"C of CN": 2, "H₂O": 2}}, "hydrogen_bonds_given_to_the_outer_waters": 4, "hydrogen_bonds_taken_from_them": 7, "ωB97M-V_charge_on_them_e": -0.14, "B3LYP-D4_bonds_to_the_centre_Å": {"C of CN": [1.921, 1.923], "H₂O": [2.296, 2.532]}, "ωB97M-V_chemical_potential_less_that_with_no_outer_waters_kJ_per_mol": -3.5}], "the_first_cluster's_B3LYP-D4_atoms_Å": "Cu 0.000 0.000 0.000; C -0.008 1.636 1.006; N 0.110 2.644 1.595; C -0.572 -1.807 -0.323; N -0.757 -2.951 -0.505; O 0.625 0.708 -2.093; H 0.492 1.663 -2.307; H 0.197 0.192 -2.821; O 2.299 -0.779 0.721; H 2.610 -0.174 1.429; H 2.198 -1.684 1.088; O 0.673 -3.185 -3.207; H 0.300 -3.201 -2.307; H 1.624 -2.938 -3.088; O 4.030 2.319 -0.232; H 3.797 1.562 -0.814; H 3.308 2.975 -0.368; O 3.212 -0.007 -1.674; H 3.000 -0.386 -0.783; H 2.320 0.310 -1.962; O 0.491 5.129 2.859; H 0.961 4.967 3.690; H 0.354 4.233 2.462; O 1.956 6.434 0.937; H 1.470 6.029 1.700; H 2.836 6.645 1.282; O 0.365 3.397 -2.606; H 0.833 3.634 -3.421; H 0.930 3.745 -1.873; O 1.728 -3.423 1.396; H 0.959 -3.461 0.798; H 2.363 -4.053 1.021; O 3.310 -2.439 -2.937; H 3.727 -2.333 -3.805; H 3.324 -1.534 -2.531; O -0.431 -0.844 -4.082; H -1.393 -0.936 -4.016; H -0.069 -1.727 -3.810; O 1.860 4.047 -0.417; H 1.967 4.952 -0.030; H 1.301 3.578 0.234; O 3.151 1.396 2.232; H 3.516 1.754 1.384; H 2.281 1.820 2.309; O -0.976 -5.742 -0.955; H -0.907 -4.771 -0.811; H -0.542 -5.892 -1.808"}], "run_times": ["a search by a learned potential (OrbMol-v2, with a cheap continuum), with single points by B3LYP-D4 in C-PCM water in PySCF, 4 runs (2 to 11 atoms): 18 to 77 s each on 8 vCPUs (AMD EPYC).", "relaxation of the likeliest forms by B3LYP-D4 in C-PCM water, in PySCF, 7 runs (2 to 12 atoms): 17 to 118 s each on 4 vCPUs (AMD EPYC, Intel Xeon).", "a search by a learned potential (OrbMol-v2, with a cheap continuum), with single points and forces by B3LYP-D4 in C-PCM water in PySCF, 4 runs (11 to 12 atoms): 77 to 170 s each on 8 vCPUs (AMD EPYC, Intel Xeon).", "vibrations by B3LYP-D4 in C-PCM water, in PySCF, 8 runs (2 to 12 atoms): 5 to 243 s each on 4 vCPUs (AMD EPYC, Intel Xeon).", "def2-TZVPD single points in PySCF, in four functionals in SMD water, and in ωB97M-V also in C-PCM and a vacuum, 10 runs (2 to 12 atoms): 11 to 289 s each on 4 vCPUs (AMD EPYC, Intel Xeon).", "a search of outer waters by a learned potential (OrbMol-v2, with a cheap continuum), 9 runs (38 to 48 atoms): 283 to 887 s each on 32 vCPUs (AMD EPYC, Intel Xeon).", "relaxation with outer waters by B3LYP-D4 in C-PCM water, in PySCF, 9 runs (38 to 48 atoms): 224 to 949 s each on 16 vCPUs (AMD EPYC, Intel Xeon).", "def2-TZVPD single points in PySCF, in three functionals in SMD water, 6 runs (41 to 48 atoms): 816 to 1,336 s each on 16 vCPUs (AMD EPYC, Intel Xeon).", "vibrations with outer waters by B3LYP-D4 in C-PCM water, in PySCF, 11 runs (38 to 48 atoms): 590 to 2,005 s each on 32 vCPUs (AMD EPYC, Intel Xeon).", "def2-TZVPD single points in PySCF, in three functionals in SMD water, 3 runs (38 atoms): 683 to 754 s each on 8 vCPUs (AMD EPYC).", "a search for forms with more bound waters by a learned potential (OrbMol-v2, with a cheap continuum), with single points by B3LYP-D4 in C-PCM water in PySCF (11 atoms): 27 s on 8 vCPUs (AMD EPYC)."]}